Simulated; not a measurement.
{"formula": "Nb3V5Ir4B8", "space_group": "Pm", "property": "electric field gradients and quadrupole couplings", "method": {"name": "r²SCAN", "program": "dft", "known_error": "These runs use's own PAW data, which differ from the ground state's."}, "notes": ["The gradients are for atoms at rest. Vzz is the tensor's principal value of largest size. A coupling is the size of eQVzz/h, for the isotope's tabulated quadrupole moment Q (Stone, IAEA, INDC(NDS)-0833, 2021). A site's number counts its element's sites in the structure's order.", "Spin–orbit coupling is left out, which can move the gradients at and beside Ir. In our tests it moved some heavy elements' by next to nothing, and Bi's in Bi₂Se₃ by over half."], "caution": "Some of these results are doubtful; see the notes after them.", "structure": {"cell": {"a": 7.259, "b": 3.204, "c": 9.316, "beta": 90.14}, "sites": [["Nb", "1a", 0, 0, 0], ["Nb", "1a", 0.3541, 0, 0.2592], ["Nb", "1b", 0.4996, 0.5, 0.7569], ["V", "1a", 0.6082, 0, 0.9946], ["V", "1a", 0.7494, 0, 0.2694], ["V", "1b", 0.1042, 0.5, 0.7637], ["V", "1b", 0.2437, 0.5, 0.494], ["V", "1b", 0.8592, 0.5, 0.4989], ["Ir", "1a", 0.5484, 0, 0.5208], ["Ir", "1a", 0.8101, 0, 0.7333], ["Ir", "1b", 0.0423, 0.5, 0.2401], ["Ir", "1b", 0.3108, 0.5, 0.021], ["B", "1a", 0.0473, 0, 0.3992], ["B", "1a", 0.0565, 0, 0.5894], ["B", "1a", 0.2854, 0, 0.6649], ["B", "1a", 0.2937, 0, 0.8596], ["B", "1b", 0.5628, 0.5, 0.3647], ["B", "1b", 0.5671, 0.5, 0.1692], ["B", "1b", 0.7889, 0.5, 0.0924], ["B", "1b", 0.7963, 0.5, 0.8951]], "relaxed_in": "r²SCAN", "starting_structure": "a calculated one from the Alexandria database"}, "values": {"sites": {"Nb1": {"Vzz_1e21_V_per_m2": 2.0, "asymmetry": 0.52, "isotope": "93Nb", "quadrupole_coupling_size_MHz": 15.5, "highest_NQR_line_MHz": 2.53}, "Nb2": {"Vzz_1e21_V_per_m2": 1.49, "asymmetry": 0.03, "isotope": "93Nb", "quadrupole_coupling_size_MHz": 11.6, "highest_NQR_line_MHz": 1.93}, "Nb3": {"Vzz_1e21_V_per_m2": 1.75, "asymmetry": 0.33, "isotope": "93Nb", "quadrupole_coupling_size_MHz": 13.6, "highest_NQR_line_MHz": 2.24}, "V1": {"Vzz_1e21_V_per_m2": 0.48, "asymmetry": 0.58, "isotope": "51V", "quadrupole_coupling_size_MHz": 0.599, "highest_NQR_line_MHz": 0.124}, "V2": {"Vzz_1e21_V_per_m2": -0.46, "asymmetry": 0.88, "isotope": "51V", "quadrupole_coupling_size_MHz": 0.575, "highest_NQR_line_MHz": 0.113}, "V3": {"Vzz_1e21_V_per_m2": -0.57, "asymmetry": 0.6, "isotope": "51V", "quadrupole_coupling_size_MHz": 0.711, "highest_NQR_line_MHz": 0.147}, "V4": {"Vzz_1e21_V_per_m2": -1.74, "asymmetry": 0.05, "isotope": "51V", "quadrupole_coupling_size_MHz": 2.19, "highest_NQR_line_MHz": 0.47}, "V5": {"Vzz_1e21_V_per_m2": 0.53, "asymmetry": 0.79, "isotope": "51V", "quadrupole_coupling_size_MHz": 0.665, "highest_NQR_line_MHz": 0.133}, "Ir1": {"Vzz_1e21_V_per_m2": 13.8, "asymmetry": 0.72, "Vzz_axis": "along b", "isotope": "191Ir", "quadrupole_coupling_size_MHz": 272, "highest_NQR_line_MHz": 147}, "Ir2": {"Vzz_1e21_V_per_m2": 15.8, "asymmetry": 0.31, "Vzz_axis": "along b", "isotope": "191Ir", "quadrupole_coupling_size_MHz": 311, "highest_NQR_line_MHz": 158}, "Ir3": {"Vzz_1e21_V_per_m2": 13.5, "asymmetry": 0.12, "Vzz_axis": "along b", "isotope": "191Ir", "quadrupole_coupling_size_MHz": 266, "highest_NQR_line_MHz": 133}, "Ir4": {"Vzz_1e21_V_per_m2": 12.9, "asymmetry": 0.34, "Vzz_axis": "along b", "isotope": "191Ir", "quadrupole_coupling_size_MHz": 255, "highest_NQR_line_MHz": 130}, "B1": {"Vzz_1e21_V_per_m2": 0.19, "asymmetry": 0.27, "isotope": "11B", "quadrupole_coupling_size_MHz": 0.182, "highest_NQR_line_MHz": 0.092}, "B2": {"Vzz_1e21_V_per_m2": 0.13, "asymmetry": 0.55, "isotope": "11B", "quadrupole_coupling_size_MHz": 0.128, "highest_NQR_line_MHz": 0.067}, "B3": {"Vzz_1e21_V_per_m2": -0.24, "asymmetry": 0.47, "isotope": "11B", "quadrupole_coupling_size_MHz": 0.235, "highest_NQR_line_MHz": 0.122}, "B4": {"Vzz_1e21_V_per_m2": 0.26, "asymmetry": 0.36, "isotope": "11B", "quadrupole_coupling_size_MHz": 0.251, "highest_NQR_line_MHz": 0.128}, "B5": {"Vzz_1e21_V_per_m2": -0.28, "asymmetry": 0.7, "isotope": "11B", "quadrupole_coupling_size_MHz": 0.277, "highest_NQR_line_MHz": 0.15}, "B6": {"Vzz_1e21_V_per_m2": 0.18, "asymmetry": 0.46, "isotope": "11B", "quadrupole_coupling_size_MHz": 0.178, "highest_NQR_line_MHz": 0.092}, "B7": {"Vzz_1e21_V_per_m2": 0.23, "asymmetry": 0.4, "isotope": "11B", "quadrupole_coupling_size_MHz": 0.226, "highest_NQR_line_MHz": 0.116}, "B8": {"Vzz_1e21_V_per_m2": 0.28, "asymmetry": 0.36, "isotope": "11B", "quadrupole_coupling_size_MHz": 0.271, "highest_NQR_line_MHz": 0.139}}}, "ground_state": {"method": "r²SCAN", "program": "dft", "energy_above_hull_meV_per_atom": 81, "magnetic_order": "none"}, "notes_on_the_results": {"notes": ["By Löwdin's projections in the DFT code, Ir1's d orbitals hold 7.81 electrons, and dxy + dx²−y² − (dxz + dyz)/2 − dz² is −0.12, with z along the axis of Vzz; Ir2's d orbitals hold 7.80 electrons, and dxy + dx²−y² − (dxz + dyz)/2 − dz² is −0.12, with z along the axis of Vzz; Ir3's d orbitals hold 7.80 electrons, and dxy + dx²−y² − (dxz + dyz)/2 − dz² is −0.11, with z along the axis of Vzz. These counts move charge from anions to cations, so they compare only between sites with like neighbours, and to about 0.03 electron. A positive imbalance makes Vzz more positive, but uneven p orbitals, which aren't counted, often outweigh it.", "The gradient at Ir1, Ir2, Ir3 and Ir4 is less sure than the known error says.", "At Nb1, Nb2, Nb3, V1, V2, V3, V4, V5, B1, B2, B3, B4, B5, B6, B7 and B8, a coarser mesh of k-points may change the gradient by up to a quarter, or by 0.04 × 10²¹ V/m² where it is small.", "Where the asymmetry is near 1, Vzz's sign and axis say little."]}, "run_times": {"this_property": ["r²SCAN single point with electric field gradients (20 atoms, 840 k-points): 65 s on 16 vCPUs (Intel Xeon).", "r²SCAN single point with electric field gradients on a coarser k-mesh as a check (20 atoms, 400 k-points): 2.6 min on 4 vCPUs (Intel Xeon).", "r²SCAN single point (20 atoms, 400 k-points): 67 s on 16 vCPUs (Intel Xeon).", "Together these used 46 vCPU-minutes."]}}